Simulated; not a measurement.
{"molecule": "InH2(iPr)", "what": "The cross section and rate for the ionisation of dihydrido(isopropyl)indium by electrons, with its polarisability, in the gas", "formula": "C3H9In", "ligands": {"iPr": "isopropyl"}, "about": "Each species is calculated as one molecule in vacuum, in its lowest form found. Molecules are chosen to fill series, and some have never been made.", "series": ["The ions of MH2(iPr), in the gas", "The ions of InH2X, in the gas", "The ions of InH₃₋ₙ(iPr)ₙ, in the gas"], "method": {"structure": "The lowest form found of the neutral, a singlet, from starts that the learned potential OrbMol-v2 proposed. It was relaxed in ωB97X-D3(BJ), in PySCF.", "cross_section": "The binary-encounter-Bethe (BEB) model of Kim and Rudd (Phys. Rev. A 50, 3954), a formula with no fitted constant, on the binding and kinetic energies of Hartree–Fock orbitals from PySCF 2.15.1. Those are in def2-TZVP. The level with the largest share (100%) of the orbital that ωB97X-D3(BJ)'s ion lacks is moved to ωB97M-V's vertical ionisation energy, as is any that lies above that, and the others keep Hartree–Fock's energies, which are often too deep. The rates depend strongly on those levels, so they're rougher than the peak. It's the total over all the ions that a collision gives, but leaves out excitation followed by autoionisation. Orbitals of like energies are listed together. Atoms beyond Ne have that basis uncontracted, and SBKJC core potentials, after Huo and Kim (Chem. Phys. Lett. 319, 576). Ionisation from those cores is left out.", "on_G₀W₀'s_levels": "The same sum, on ωB97X-D3(BJ)'s orbitals in that basis, with their binding energies from PySCF's G₀W₀ (density-fitted, by analytic continuation), and with no level moved. Each estimates a band of the photoelectron spectrum, without spin–orbit coupling, though beyond about 20 eV a real band often breaks up into satellites. Levels that DFT puts deeper than 40 eV only keep DFT's energies, and are marked so. A level's make-up is Löwdin's, in the free atoms' orbitals.", "dipole_and_polarisability": "ωB97M-V without its VV10 term, in PySCF, with all electrons in x2c-TZVPPall and diffuse functions. The polarisability is the electronic part alone, from the dipole in small static fields."}, "checks_against_measurements": ["On 13 measured peak cross sections of main-group molecules (etchants, CO2 and halides of Si, Ga, Ge and Sn), BEB on Hartree–Fock's levels is off by a mean of 1.54 Å² (20.6%), and it misses the limits that were set beforehand (20% in values, 50% in their differences, and 85% of those with the right sign). Its mean signed error is -9.8%, and its largest is 3.71 Å². Its differences between related molecules are 38% off, and 10 of the 11 that are clearly not zero have the right sign. On those 13, BEB on G₀W₀'s levels is off by 22.7%, and misses the limits too. On 7 more (alcohols, oxides of nitrogen and C2H2), which are too few to judge, the two are off by 12.5% and 20.6%, or 16.1% and 19.5% with a rough value for SiMe4.", "The rates, and the cross sections away from the peak, aren't checked.", "On 240 measured photoelectron bands up to 20 eV, of 50 small closed-shell molecules with no metal (matched in order), G₀W₀ is off by a mean of 0.24 eV (1.6%) and at most 1.0 eV, which passes the limit of 3% that was set beforehand. On 58 measured first bands of closed shells, many with heavy atoms, G₀W₀ is off by a mean of 0.15 eV (1.3%) and at most 0.5 eV, which passes the limit of 3% that was set beforehand. Radicals' aren't checked.", "On 16 measured polarisabilities (of hydrides, halides, three metallocenes and OsO4), ωB97M-V is off by a mean of 0.31 Å³ (3.6%), which passes the limit of 6% that was set beforehand, as do its trends. It had no case like this one, so this counts as unchecked."], "vertical_ionisation_energy_eV": {"ωB97M-V": 8.84, "PBE0-D3(BJ)": 8.66, "r²SCAN-D4": 8.53, "B2GP-PLYP-D3(BJ)": 8.81, "CCSD(T)": 8.91}, "Hartree–Fock_orbitals_[binding_eV,kinetic_eV,electrons]": [[9.4, 30.2, 2, "moved to the ionisation energy"], [10.7, 18.8, 2], [12.8, 29.7, 2], [12.9, 33.6, 2], [14.1, 19.1, 2], [14.4, 26.6, 2], [15.0, 27.7, 2], [16.2, 23.9, 2], [16.5, 23.8, 2], [21.1, 34.7, 2], [25.1, 35.6, 2], [27.2, 104.7, 2], [27.6, 120.6, 8], [28.6, 52.1, 2], [97.0, 89.6, 6], [144.3, 59.7, 2], [305.2, 436.0, 6]], "BEB_cross_section_Å²": {"10 eV": 0.216, "12 eV": 0.776, "15 eV": 2.08, "20 eV": 5.05, "30 eV": 9.12, "50 eV": 12.5, "70 eV": 13.2, "100 eV": 12.8, "200 eV": 10.2, "500 eV": 6.1, "1000 eV": 3.74}, "its_peak": {"eV": 73, "Å²": 13.2}, "BEB_rate_coefficient_for_Maxwellian_electrons_m³_per_s": {"kT = 2 eV": {"value": 4.1e-16, "with_the_methods'_highest_and_lowest_ionisation_energies": [4e-16, 4.7e-16]}, "kT = 3 eV": {"value": 3e-15, "with_the_methods'_highest_and_lowest_ionisation_energies": [3e-15, 3.3e-15]}, "kT = 5 eV": {"value": 1.9e-14, "with_the_methods'_highest_and_lowest_ionisation_energies": [1.8e-14, 1.9e-14]}, "kT = 10 eV": {"value": 9.3e-14, "with_the_methods'_highest_and_lowest_ionisation_energies": [9.3e-14, 9.6e-14]}}, "on_G₀W₀'s_levels": {"G₀W₀_levels_[binding_eV,kinetic_eV,electrons,make-up]": [[9.0, 31.0, 2, "52% C 2p, 27% H 1s"], [10.3, 20.0, 2, "65% H 1s, 28% In 5p"], [12.1, 30.5, 2, "57% C 2p, 40% H 1s"], [12.2, 34.1, 2, "74% C 2p, 23% H 1s"], [13.5, 21.1, 2, "44% H 1s, 32% In 5s"], [13.7, 27.2, 2, "59% C 2p, 38% H 1s"], [14.1, 28.5, 2, "69% C 2p, 27% H 1s"], [15.3, 24.0, 4, "62% C 2p, 26% H 1s"], [18.9, 35.8, 2, "32% H 1s, 32% C 2s"], [22.2, 37.3, 2, "48% C 2s, 34% H 1s"], [23.9, 113.1, 4, "91% In 4d"], [24.3, 119.9, 6, "98% In 4d"], [24.8, 45.4, 2, "56% C 2s, 20% H 1s"], [84.9, 89.9, 6, "100% In 4p", "DFT's"], [128.0, 60.5, 2, "99% In 4s", "DFT's"], [279.3, 435.5, 6, "99% C 1s", "DFT's"]], "BEB_cross_section_Å²": {"10 eV": 0.17, "12 eV": 0.789, "15 eV": 2.43, "20 eV": 5.73, "30 eV": 10.3, "50 eV": 13.9, "70 eV": 14.5, "100 eV": 14.0, "200 eV": 11.2, "500 eV": 6.63, "1000 eV": 4.06}, "its_peak": {"eV": 71, "Å²": 14.5}, "BEB_rate_coefficient_for_Maxwellian_electrons_m³_per_s": {"kT = 2 eV": 4.4e-16, "kT = 3 eV": 3.4e-15, "kT = 5 eV": 2.1e-14, "kT = 10 eV": 1e-13}, "agreement": "Its first level, at 9.02 eV, is 2% above ωB97M-V's vertical ionisation energy. Its peak is 10% above that on Hartree–Fock's levels, and its rate at kT = 3 eV is 11% above theirs."}, "in_ωB97M-V": {"dipole_moment_D": 0.8, "mean_polarisability_Å³": 11.8}, "atoms_in_ωB97X-D3(BJ)_Å": "In 0.000 0.000 0.000; H -0.716 -1.513 0.444; H 0.710 0.989 1.231; C 1.116 1.657 -2.344; C 0.007 0.637 -2.063; C 0.069 -0.557 -3.021; H 1.077 2.016 -3.389; H 2.118 1.219 -2.194; H 1.046 2.538 -1.687; H -0.968 1.140 -2.206; H 1.013 -1.119 -2.912; H 0.014 -0.230 -4.076; H -0.755 -1.269 -2.851", "run_times": ["ωB97X-D3(BJ) relaxations of a neutral species, with its vibrations, and its single points in four functionals and with spin–orbit coupling, and its ions at that structure, its Hartree–Fock orbitals and its dipole in small fields, in PySCF (13 atoms): 565 s on 4 vCPUs (AMD EPYC).", "ωB97X-D3(BJ) single points of a neutral and its cation, with the neutral's Hartree–Fock orbitals and G0W0 levels, in PySCF (13 atoms): 43 s on 4 vCPUs (Intel Xeon)."]}